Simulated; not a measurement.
{"formula": "CaYRh2", "space_group": "Fm-3m", "property": "relaxed structure and formation energy", "method": {"name": "r²SCAN", "program": "dft", "known_error": "On alloys and other crystals with few anions or none in our tests, it missed measured formation enthalpies by 0.05 eV per atom and volumes by 1.5% on average. Its competing phases and elements may have used any of our builds. Put on one zero, their energies agreed within 0.13 meV per atom in nine of ten, but about one magnetic run in fifty ended in another state."}, "notes": ["A learned potential took the relaxation's first steps, and DFT finished it. No distortion of lower symmetry was looked for, except any that an order of spins or orbitals brings, so the crystal may be unstable against one.", "The hull is built from a list of measured and predicted phases of these elements, in the same method. Most of those were relaxed by a learned potential and then loosely by DFT, which in a few left the potential's cell as it was.", "In our tests the cohesive energies of 22 transition metals missed by 0.4 eV per atom on average, and a compound carries its elements' errors in proportion.", "The states at the Fermi level are averaged over about 0.1 eV.", "The formation energy is relative to fcc Ca, hcp Y (ferromagnetic in r²SCAN, unlike the real metal; the moments lower that metal by about 40 meV per Y atom) and fcc Rh.", "The relaxed crystal is itself among the listed phases, one from the Materials Project."], "structure": {"cell": {"a": 6.794}, "sites": [["Ca", "4a", 0, 0, 0], ["Y", "4b", 0.5, 0.5, 0.5], ["Rh", "8c", 0.25, 0.25, 0.25]], "relaxed_in": "r²SCAN", "before_relaxation": {"source": "a calculated one from the Alexandria database", "space_group": "Fm-3m", "cell": {"a": 6.844}, "sites": [["Ca", "4a", 0, 0, 0], ["Y", "4b", 0.5, 0.5, 0.5], ["Rh", "8c", 0.25, 0.25, 0.25]]}}, "values": {"formation_energy_eV_per_atom": -0.612, "energy_above_hull_meV_per_atom": 33, "cohesive_energy_eV_per_atom": 4.88, "band_gap_eV": 0.0, "states_at_fermi_level_per_eV_per_atom": 0.35, "unenhanced_sommerfeld_coefficient_mJ_per_K2_per_mol_of_atoms": 0.82, "density_g_per_cm3": 7.09, "volume_Å3_per_atom": 19.6, "magnetic_order": "none", "dimensions_of_bonding": 3, "is_polar": false, "nearest_neighbours_Å": {"Ca–Rh": 2.94, "Y–Rh": 2.94}, "neighbours": {"Ca": "8 Rh at 2.94 Å and 6 Y at 3.40 Å", "Y": "8 Rh at 2.94 Å and 6 Ca at 3.40 Å", "Rh": "4 Y at 2.94 Å, 4 Ca at 2.94 Å and 6 Rh at 3.40 Å"}, "lowest_mixture_of_other_formulas": [{"formula": "CaY5Rh6", "space_group": "Immm", "share_of_atoms": 0.484, "formation_energy_eV_per_atom": -0.801, "structure_is_from": "Alexandria"}, {"formula": "CaYRh4", "space_group": "F-43m", "share_of_atoms": 0.29, "formation_energy_eV_per_atom": -0.627, "structure_is_from": "Alexandria"}, {"formula": "Ca5Rh2", "space_group": "C2/c", "share_of_atoms": 0.226, "formation_energy_eV_per_atom": -0.333, "structure_is_from": "Alexandria"}], "energy_above_that_mixture_meV_per_atom": 33}, "notes_on_the_results": {"notes": ["Another structure of this formula, one from Alexandria in space group P4/mmm, lies 15 meV per atom below the crystal. That structure has a formation energy of −0.626 eV per atom and 19.8 Å³ per atom, and is listed with 4 atoms in its primitive cell. On its own mesh of k-points, that structure's gap is zero in r²SCAN.", "No lower state came from starting with parallel spins."]}, "run_times": {"relaxation_and_ground_state": ["The learned potential PET-MAD, first guess at the structure, which DFT may not use (4 atoms): 36 s on 4 vCPUs (AMD EPYC).", "r²SCAN single point, 4 runs (4 atoms): from 4 s (432 k-points, light settings) to 7 s (432 k-points, spin-polarised, light settings) on 4 vCPUs (Intel Xeon), summing to 25 s.", "r²SCAN relaxation, 2 runs (4 atoms, 4 steps): 8 s (8×8×8 k-mesh) and 15 s (14×14×14 k-mesh) on 4 vCPUs (Intel Xeon).", "r²SCAN single point with band energies (4 atoms, 8×8×8 k-mesh, bands at 108 k-points): 10 s on 4 vCPUs (Intel Xeon).", "Together these used 6.3 vCPU-minutes."]}}